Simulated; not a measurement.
{"formula": "BaSr3Pd", "space_group": "Pc", "property": "electric field gradients and quadrupole couplings", "method": {"name": "r²SCAN+rVV10", "program": "our DFT code", "known_error": "In our tests on 74 crystals, 83 quadrupole couplings of various elements lay typically 10% from the measured ones, and within 25% four times in five, though small ones can be far off."}, "notes": ["The gradients are for atoms at rest. Vzz is the tensor's principal value of largest size. A coupling is the size of eQVzz/h, for the isotope's tabulated quadrupole moment Q (Stone, IAEA, INDC(NDS)-0833, 2021). A site's number counts its element's sites in the structure's order.", "The gradient at Pd is what is left of large parts that cancel. In our repeats of gradients over 0.3 × 10²¹ V/m² that passed our other checks, our DFT code's and VASP's sizes differed by over a quarter at 3 of 36 sites of Pd and 12 of 55 of Pt."], "caution": "Some of these results are doubtful; see the notes after them.", "values": {"sites": {"Ba": {"Vzz_1e21_V_per_m2": -3.41, "asymmetry": 0.65, "Vzz_axis": "towards a neighbouring Pd", "isotope": "137Ba", "quadrupole_coupling_size_MHz": 19.5, "highest_NQR_line_MHz": 10.4}, "Sr1": {"Vzz_1e21_V_per_m2": 3.47, "asymmetry": 0.26, "isotope": "87Sr", "quadrupole_coupling_size_MHz": 25.6, "highest_NQR_line_MHz": 4.24}, "Sr2": {"Vzz_1e21_V_per_m2": 3.05, "asymmetry": 0.45, "isotope": "87Sr", "quadrupole_coupling_size_MHz": 22.5, "highest_NQR_line_MHz": 3.69}, "Sr3": {"Vzz_1e21_V_per_m2": -3.04, "asymmetry": 0.18, "isotope": "87Sr", "quadrupole_coupling_size_MHz": 22.4, "highest_NQR_line_MHz": 3.73}, "Pd": {"Vzz_1e21_V_per_m2": 2.58, "asymmetry": 0.34, "isotope": "105Pd", "quadrupole_coupling_size_MHz": 41.2, "highest_NQR_line_MHz": 12.1}}}, "structure": {"cell": {"a": 7.57, "b": 8.741, "c": 7.598, "beta": 109.31}, "sites": [["Ba", "2a", 0, 0.1279, 0], ["Sr", "2a", 0.0092, 0.3837, 0.4972], ["Sr", "2a", 0.487, 0.3838, -0.0029], ["Sr", "2a", 0.4947, 0.1318, 0.4909], ["Pd", "2a", 0.2473, 0.3685, 0.2471]], "relaxed_in": "r²SCAN+rVV10", "starting_structure": "a calculated one from the Alexandria database"}, "ground_state": {"method": "r²SCAN+rVV10", "program": "our DFT code", "energy_above_hull_meV_per_atom": 12, "magnetic_order": "none"}, "notes_on_the_results": {"notes": ["At Sr1, Sr2, Sr3 and Pd, a coarser mesh of k-points may change the gradient by up to a quarter, or by 0.04 × 10²¹ V/m² where it is small.", "The remaining notes are on the crystal's structure and ground state.", "Another structure of this formula, one from OQMD in space group I4mm, lies 6 meV per atom below the crystal."]}, "run_times": {"this_property": ["Our DFT code, r²SCAN+rVV10 single point with electric field gradients, 2 runs (10 atoms): 52 s (432 k-points) and 92 s (880 k-points) on 16 vCPUs (Intel Xeon)."]}}